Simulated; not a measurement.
{"formula": "CsHgBr3", "space_group": "P3_121", "property": "Seebeck coefficient against doping and temperature", "of": {"carriers": "electrons"}, "method": {"name": "Boltzmann equation at a constant relaxation time, on r²SCAN's bands with spin–orbit coupling and without rVV10", "program": "The DFT code and BoltzTraP2 26.3.1", "known_error": "In our only tests with gaps over 1 eV in r²SCAN, on three oxides and TiCoSb, whose gaps reach 2.2 eV, it fell short of all 14 measured coefficients, typically by a third. Our checks add no k-points between the lines that a note describes, so a value can occasionally be off by several times what they show, above all where many bands cross near an edge, as in a supercell."}, "notes": ["Each mass is that of one parabolic band with as many electrons and the same conductivity or Seebeck coefficient.", "The values without an axis are for grains of all orientations side by side.", "While one sign of carrier conducts, the coefficient depends on how the relaxation time changes with energy, and not on its length. The second set of values has scattering in proportion to the density of states, which in doped crystals missed measurements by more, nearly always falling short, and sometimes had the wrong sign.", "The highest power factor is sought among the dopings of 10¹⁷ to 10²¹ per cm³ that give the coefficient the carriers' own sign, and leave the Fermi level within 0.5 eV of the gap.", "Doping only moves the Fermi level in the static crystal's bands, which is crude at 10²¹ per cm³. Phonon drag and polarons are left out, and whether the crystal can be so doped or so heated isn't calculated.", "The remaining notes are on the crystal's structure and ground state.", "The gap of a halide in r²SCAN+rVV10 is typically 25 to 35% too narrow, by our tests."], "caution": "Some of these results are doubtful; see the notes after them.", "structure": {"cell": {"a": 8, "c": 9.722}, "sites": [["Cs", "3a", 0.3018, 0, "1/3"], ["Hg", "3b", 0.3299, 0, "5/6"], ["Br", "3a", 0.7902, 0, "1/3"], ["Br", "6c", 0.2429, 0.7341, 0.0092]], "relaxed_in": "r²SCAN+rVV10", "starting_structure": "a calculated one from the Materials Cloud three-dimensional crystals database, as copied in the data set Massive Atomic Diversity"}, "values": {"net_doping_per_cm3": [1e+18, 1e+19, 1e+20, 1e+21], "seebeck_coefficient_microvolt_per_K": {"300 K": [-408, -217, -71, null], "600 K": [-499, -303, -129, null], "900 K": [-553, -356, -172, null]}, "seebeck_coefficient_with_scattering_by_density_of_states_microvolt_per_K": {"300 K": [-363, -176, -46, null], "600 K": [-451, -257, -92, null], "900 K": [-504, -308, -130, null]}, "seebeck_coefficient_by_axis_microvolt_per_K": {"a": {"300 K": [-409, -218, -73, null], "600 K": [-502, -306, -132, null], "900 K": [-557, -361, -176, null]}, "c": {"300 K": [-405, -214, -67, null], "600 K": [-493, -297, -122, null], "900 K": [-545, -348, -164, null]}}, "conductivity_over_relaxation_time_1e18_per_ohm_m_s": {"300 K": [0.054, 0.54, 5.2, null], "600 K": [0.052, 0.52, 5.1, null], "900 K": [0.051, 0.51, 5.0, null]}, "conductivity_over_relaxation_time_by_axis_1e18_per_ohm_m_s": {"a": {"300 K": [0.05, 0.5, 5.0, null], "600 K": [0.05, 0.5, 5.0, null], "900 K": [0.05, 0.5, 5.0, null]}, "c": {"300 K": [0.061, 0.6, 5.5, null], "600 K": [0.057, 0.57, 5.4, null], "900 K": [0.054, 0.54, 5.2, null]}}, "undoped_seebeck_coefficient_microvolt_per_K": {"900 K": -698}, "undoped_seebeck_coefficient_with_scattering_by_density_of_states_microvolt_per_K": {"900 K": -866}, "undoped_seebeck_coefficient_by_axis_microvolt_per_K": {"a": {"900 K": -674}, "c": {"900 K": -743}}, "undoped_conductivity_over_relaxation_time_1e18_per_ohm_m_s": {"900 K": 0.00064}, "undoped_conductivity_over_relaxation_time_by_axis_1e18_per_ohm_m_s": {"a": {"900 K": 0.00063}, "c": {"900 K": 0.00066}}, "undoped_carriers_of_each_sign_per_cm3": {"900 K": 1.1e+16}, "fermi_level_above_the_conduction_band_bottom_eV": {"300 K": [-0.06, 0.01, 0.15, null], "600 K": [-0.17, -0.04, 0.13, null], "900 K": [-0.3, -0.12, 0.1, null]}, "conductivity_mass_in_electron_masses": {"300 K": [0.52, 0.52, 0.55, null], "600 K": [0.54, 0.54, 0.55, null], "900 K": [0.55, 0.55, 0.56, null]}, "seebeck_mass_in_electron_masses": {"300 K": [0.51, 0.51, 0.52, null], "600 K": [0.52, 0.52, 0.53, null], "900 K": [0.53, 0.53, 0.54, null]}, "highest_power_factor_over_relaxation_time_1e10_W_per_m_K2_s": {"300 K": 3.0, "600 K": 8.4, "900 K": 16}, "doping_at_that_power_factor_per_cm3": {"300 K": 3e+19, "600 K": 1e+20, "900 K": 2e+20}, "seebeck_coefficient_at_that_power_factor_microvolt_per_K": {"300 K": -133, "600 K": -126, "900 K": -130}, "gap_of_these_bands_eV": 1.52}, "ground_state": {"method": "r²SCAN+rVV10", "program": "dft", "energy_above_hull_meV_per_atom": 0, "magnetic_order": "none"}, "notes_on_the_results": {"notes": ["The bands have a gap of 1.52 eV, against a gap of 1.54 eV without spin–orbit coupling.", "Within 0.3 eV of their bottom, the conduction bands have minima at Γ (one valley).", "The sums count the calculated bands' states within 1.2 eV of the band edges, with BoltzTraP2's limit on the Fermi function's argument (fd._FD_XMAX) set to 60. For the second set, our script finds the mean squared velocity at each energy in bins of 0.005 meV, on up to eight randomly shifted k-meshes.", "BoltzTraP2 interpolated the bands from 230 k-points that symmetry leaves distinct, and misses further points near the edges by about 1 meV. The crystal's lattice planes lie up to 9.7 Å apart, so each k-point near a band edge was put on a line of 16 across the zone, at right angles to those planes. As a check, the sums were repeated with lines of half as many, and with a Fourier series that is smoother from one line to the next, each time with other random shifts. That changes the given tables of Seebeck coefficients and conductivities by 1% or less, with a coefficient's size taken as at least 86 μV/K and at most 500.", "The undoped values hang on the gap, and the coefficient above all on the assumption that electrons and holes have the same relaxation time. At 900 K they hold only for a perfect crystal, since a real one's defects can outnumber so few carriers. At 300 and 600 K so few carriers cross the gap that they aren't given.", "A null Seebeck coefficient at one doping is where the Fermi level would lie over 0.5 eV beyond the gap, which wasn't calculated."]}, "run_times": {"this_property": ["r²SCAN single point, 2 runs (15 atoms): 13 s (18 k-points) and 31 s (100 k-points) on 4 vCPUs (AMD EPYC).", "r²SCAN single point with band energies (15 atoms, 18 k-points, bands at 45 k-points): 14 s on 16 vCPUs (AMD EPYC).", "r²SCAN single point with band energies (15 atoms, 18 k-points, bands at 21 k-points): 31 s on 4 vCPUs (AMD EPYC).", "r²SCAN+SOC single point with band energies, 3 runs (15 atoms, 18 k-points): from 23 s (bands at 17 k-points) to 2.1 min (bands at 83 k-points) on 16 vCPUs, summing to 2.9 min.", "r²SCAN+SOC single point with band energies (15 atoms, 18 k-points, bands at 162 k-points): 11 min on 16 vCPUs (Intel Xeon).", "BoltzTraP2, band interpolation and Boltzmann transport, 3 runs (15 atoms, 28 bands): from 10 s (230 irreducible k-points) to 17 s (158 irreducible k-points) on 4 vCPUs (AMD EPYC), summing to 42 s.", "BoltzTraP2, band interpolation and search for valleys (15 atoms, 28 bands, 74 irreducible k-points): 2 s on 4 vCPUs (Intel Xeon).", "Together these used 3.8 vCPU-hours."]}}